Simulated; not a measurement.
{"formula": "ZnInGaO4", "space_group": "Cmcm", "property": "point defect", "of": {"defect": "In vacancy"}, "method": {"name": "HSE06 supercell at one k-point, with the atoms held where r²SCAN left them after a search in PBEsol, and corrected for its size", "program": "VASP 6.6.1, with our DFT code for the band gap and the permittivities, and pydefect 0.10.1 for the correction", "known_error": "This sort of defect wasn't checked systematically, but donors' levels deeper than 0.1 eV were 0.3 eV from measured ones on average, and anion vacancies' 0.5 eV."}, "notes": ["Charges from +3 to −3 were calculated, in a supercell of 84 atoms whose images lie 9.8 Å apart. There, at one mean-value k-point, away from Γ, VASP relaxed 38 defect structures with PBEsol, and then, with r²SCAN, the best at each charge that the defect held. A relaxation stops, often at its first step in the second functional, once it is predicted to gain under 4 meV more in the first or 8 meV in the second, and that gain is counted. One that runs out of steps may have up to 50 meV left. The size correction (after Kumagai and Oba) uses a static permittivity of 9 to 23 by axis.", "The remaining notes are on the crystal's structure and ground state.", "The gap of an oxide of Zn, Cd, In or tetravalent Sn in r²SCAN is often half the real one."], "caution": "Some of these results are doubtful; see the notes after them.", "values": {"stable_charges": null, "transition_levels": null}, "structure": {"cell": {"a": 5.797, "b": 8.96, "c": 6.419}, "sites": [["Zn", "4c", 0, 0.3383, 0.25], ["In", "4a", 0, 0, 0], ["Ga", "4c", 0, 0.6536, 0.25], ["O", "8f", 0, 0.2367, 0.5119], ["O", "8g", 0.2389, 0.5086, 0.25]], "relaxed_in": "r²SCAN", "starting_structure": "a calculated one from the Alexandria database"}, "ground_state": {"method": "r²SCAN", "program": "our DFT code", "energy_above_hull_meV_per_atom": 62, "magnetic_order": "none"}, "notes_on_the_results": {"notes": ["The defect's levels aren't settled, since at a charge of +3 a run didn't finish or didn't settle, and at a charge of +1 the whole cell rearranged. Started from the same rearrangement, the perfect supercell gains nothing that matters in PBEsol, so the rearrangement is the defect's own, and reaches too far for this cell. The study goes on without counting those runs of the defect, so none of the numbers below is settled. That leaves no calculated state at a charge of +3, though one there may be stable. It may lie far lower, so any formation energy below may be far too high, and any charge beyond those that were calculated is a guess.", "VASP then ran HSE06 on eight of the defect's structures and on the perfect cell, with the atoms held. Those are the states that were stable in r²SCAN or might become so, and the hybrid hasn't tested any other charge. The valence-band top is the perfect cell's highest level, moved by r²SCAN's step from its k-point to the true top, and the gap of 2.7 eV is HSE06's by our DFT code.", "Its levels in HSE06 aren't settled, since not every run finished soundly.", "Counting from the valence-band top, the study from r²SCAN's energies, in the same gap, has (+2/−1) unsettled at 0.38 eV; (−1/−2) unsettled at 1.50 eV; (−2/−3) at 2.03 eV. That study's energy at a charge of −2 isn't plain r²SCAN's, whose self-interaction tends to spread a carrier. The trapped hole's energy is taken from its orbital, as calculated in the same structure without that carrier.", "These further numbers aren't settled. Another state at a charge of +1 isn't counted, since the whole cell rearranged. If it is counted, then by HSE06's own states, at +2, +1, 0, −1, −2 and −3, (+1/−1) lies 1.13 eV above the valence-band top, (−1/−2) lies 1.20 eV below the conduction-band bottom and (−2/−3) lies 0.93 eV below the conduction-band bottom.", "The remaining notes are on the crystal's structure and ground state.", "Another structure of this formula, one from the Materials Project in space group R3m, lies 40 meV per atom below the crystal."]}, "run_times": {"this_property": ["Our DFT code, r²SCAN single point (14 atoms, 60 k-points): 9 s on 4 vCPUs (AMD EPYC).", "Our DFT code, HSE06 single point (14 atoms, 64 k-points): 37 s on 16 vCPUs (AMD EPYC).", "Our DFT code, r²SCAN single point with band energies (14 atoms, 180 k-points, bands at 4 k-points): 11 s on 4 vCPUs (AMD EPYC).", "Our DFT code, r²SCAN DFPT Γ-point phonons, permittivity and Born charges with their ground state (14 atoms, 96 k-points, further k-points of its own for the field's response): 45 s on 16 vCPUs (AMD EPYC).", "pydefect, finite-size charge corrections, 57 runs: 2 to 6 s each on 4 vCPUs, summing to 2.6 min.", "Its runs, timed or not, include those on the perfect crystal, and the semilocal search for the defect's structures."]}}